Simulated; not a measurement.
{"formula": "Rb2S2", "space_group": "P-62m", "property": "doping limits", "method": {"name": "r²SCAN+rVV10 supercells of the charged native defects, at one k-point, corrected for their size, and set against HSE06's band edges", "program": "VASP 6.6.1, with our DFT code for the band edges and the permittivity, and pydefect 0.10.1 for the correction", "known_error": "Where two crystals' limits differed by 0.75 eV or more, the one with the lower value had reached the higher measured carrier density in 26 of 26 p-type pairs, mostly against three oxides, and 36 of 47 n-type ones, and in wide gaps the limits can be too hopeful by 0.7 eV or more."}, "notes": ["The limits are from vacancies of Rb and S; the vacancy of a whole S₂ group; interstitial Rb and S; the antisites Rb on S and S on Rb. Net charges are in brackets, with any spin. The elements' usual charges are no guide here, so each is taken with its electrons paired at growing charges of both signs, up to one that is too great for it, and beyond 4 only as far as its ions' full charges lead. One that involves only Rb keeps its usual charge, though. Unpaired electrons are tried where one of those states has a level for them. A listed state needn't be the defect's stable one anywhere in the gap, and at a high charge may include carriers that the host traps beside it. A defect that rebuilds its bonds in a way that wasn't calculated may cost less, which would make a limit too hopeful. No group was calculated as an interstitial. The supercell has 48 atoms, and its images lie 10.7 Å apart. There, at one mean-value k-point, away from Γ, VASP relaxed 75 defect structures with PBEsol, and then, with r²SCAN+rVV10, each defect's best at each charge that it held. A relaxation stops, often at its first step in the second functional, once it is predicted to gain under 4 meV more in the first or 8 meV in the second, and that gain is counted. One that runs out of steps may have up to 50 meV left. The size correction (after Kumagai and Oba) uses a static permittivity of 4.7 to 6.4 by axis.", "A limit is the Fermi level at which the first of these native defects costs nothing, and says nothing of whether a dopant dissolves or is shallow.", "The remaining notes are on the crystal's structure and ground state.", "The gap in r²SCAN+rVV10 is typically 20 to 30% too narrow, by our tests."], "caution": "Some of these results are doubtful; see the notes after them.", "structure": {"cell": {"a": 8.855, "c": 5.981}, "sites": [["Rb", "3f", 0.3054, 0, 0], ["Rb", "3g", 0.6408, 0, 0.5], ["S", "2e", 0, 0, 0.3228], ["S", "4h", "1/3", "2/3", 0.1786]], "relaxed_in": "r²SCAN+rVV10", "starting_structure": "a calculated one from the Materials Project"}, "values": {"host_band_gap_eV": 2.67, "p_type_limit_above_valence_band_eV": -0.35, "n_type_limit_below_conduction_band_eV": null, "growth_for_these_limits": "the best for each doping", "are_only_lower_bounds": true}, "ground_state": {"method": "r²SCAN+rVV10", "program": "our DFT code", "energy_above_hull_meV_per_atom": 0, "magnetic_order": "none"}, "notes_on_the_results": {"notes": ["Aligned by the mean electrostatic potential, HSE06's valence-band top lies 0.43 eV below r²SCAN+rVV10's, and its conduction-band bottom 0.40 eV above r²SCAN+rVV10's, whose gap is 1.85 eV with the supercell's settings. The chemical potentials are bounded by the crystal's competing phases, calculated in our DFT code with r²SCAN+rVV10 at 0 K. Any lower form of its own formula is ignored.", "p-type limit: −0.35 eV, counted from the valence-band top into the gap, and so inside the band. Only with the Fermi level there would interstitial Rb (+) cost nothing. In a gap this wide, the error in that edge leaves it open whether p-type doping is hindered. This is in the growth that favours p-type doping most, with chemical potentials, counted from the elements at 0 K, of −1.74 eV for Rb and −0.47 eV for S, in equilibrium with solid Rb₂S₃ from the Materials Project.", "In that growth, with the Fermi level at the valence-band top, the formation energies, in the order in which the donors would pin it, are 0.35 eV for interstitial Rb (+), 1.17 eV for the S₂ vacancy (2+), 0.80 eV for S on Rb (+), 1.63 eV for Rb on S (+) and 1.85 eV for the S₂ vacancy (+, spin 1/2). Interstitial Rb (+) has 6 S at 3.13 to 3.32 Å and 5 Rb at 3.18 to 3.47 Å.", "n-type limit: not settled, since the whole cell rearranged around the S₂ vacancy (4−), one form of interstitial S (2−), interstitial S (4−) and one form of S on Rb (3−), which might pin first. The structures that did settle put it at 0.31 eV or more, counted from the conduction-band bottom into the gap. With the Fermi level at that value, the Rb vacancy (−) costs nothing. This is with chemical potentials, counted from the elements at 0 K, of −1.48 eV for Rb and −0.73 eV for S, in equilibrium with solid Rb₂S from the Materials Project.", "In that growth, with the Fermi level at the conduction-band bottom, the formation energies, in the order in which the acceptors would pin it, are −0.31 eV for the Rb vacancy (−), −0.53 eV for S on Rb (3−), −0.36 eV for Rb on S (3−), 0.00 eV for S on Rb (2−, spin 1/2), 0.10 eV for Rb on S (4−, spin 1/2), 0.28 eV for S on Rb (−), 0.71 eV for Rb on S (2−, spin 1/2), 0.55 eV for the S vacancy (−, spin 1/2), 1.26 eV for interstitial S (2−), 1.96 eV for the S₂ vacancy (2−), 1.22 eV for interstitial S (−, spin 1/2), 1.73 eV for Rb on S (−, spin 1) and 1.75 eV for the S₂ vacancy (−, spin 1/2). Where a defect costs more at a greater charge, by these energies it never takes that charge with the Fermi level in the gap. For a lower form of Rb on S (−, spin 1) there is only a rough estimate from PBEsol, by which it would pin the Fermi level later. Around the Rb vacancy (−), its 6 nearest S (at first 3.35 to 3.43 Å away) move by 0.1 to 0.4 Å outwards.", "HSE06 often falls short in a gap this wide. DD-RSH-CAM, a hybrid whose exact exchange follows the crystal's screening in r²SCAN, puts the band edges 4.3 eV apart, by our DFT code and without spin–orbit coupling. With its edges in place of HSE06's, the same defects would give a p-type limit of 0.61 eV. In our tests on four oxides and nitrides, published n-type limits lay within about 0.2 eV of DD-RSH-CAM's, and three p-type ones between the two hybrids'.", "The S vacancy (2+), the S vacancy (+), the S₂ vacancy (4+), the S₂ vacancy (3+), interstitial S (2+), interstitial S (+), Rb on S (3+), Rb on S (2+), S on Rb (3+) and S on Rb (2+) are left out, since each doesn't hold that charge here, and takes electrons from the valence band or from distant atoms. The S vacancy (2−) is left out, since it doesn't hold that charge here, and gives electrons to the conduction band or to distant atoms. Whether a defect holds a charge was tested only in PBEsol or r²SCAN, so a state that is left out might be held with the Fermi level between r²SCAN's band edge and HSE06's. The p-type limit lies beyond r²SCAN's own band edge, so such a state could pin the Fermi level sooner. A hole or an electron in a wide orbital that is made of a band's own states is taken to move with that band's edge from r²SCAN to HSE06. The formation energies above include that change, which is 0.40 eV for the S vacancy (−, spin 1/2).", "A self-trapped hole in the perfect crystal, which isn't counted here, costs nothing with the Fermi level 0.39 eV above the valence-band top, so by this method it pins the Fermi level there first.", "Another form of this crystal is 1 meV per atom lower, so this one may be unstable to a distortion that this supercell can't hold."]}, "run_times": {"this_property": ["Our DFT code, r²SCAN single point, 2 runs (12 atoms): 10 s (36 k-points) and 16 s (175 k-points) on 4 vCPUs (AMD EPYC).", "Our DFT code, r²SCAN single point with band energies (12 atoms, 36 k-points, bands at 45 k-points): 9 s on 16 vCPUs (AMD EPYC).", "Our DFT code, r²SCAN single point with band energies, 2 runs (12 atoms, 36 k-points): 13 s (bands at 13 k-points) and 15 s (bands at 11 k-points) on 4 vCPUs (AMD EPYC).", "Our DFT code, HSE06 single point (12 atoms, 36 k-points): 38 s on 16 vCPUs (AMD EPYC).", "Our DFT code, r²SCAN single point with band energies (12 atoms, 80 k-points, bands at 4 k-points): 12 s on 4 vCPUs (AMD EPYC).", "Our DFT code, r²SCAN DFPT Γ-point phonons, permittivity and Born charges with their ground state (12 atoms, 45 k-points, further k-points of its own for the field's response): 40 s on 16 vCPUs (AMD EPYC).", "pydefect, finite-size charge corrections, 94 runs: 2 to 6 s each on 4 vCPUs, summing to 4.7 min.", "Our DFT code, r²SCAN DFPT permittivity and Born charges with their ground state (12 atoms, 45 k-points, further k-points of its own for the field's response): 17 s on 16 vCPUs (AMD EPYC).", "Our DFT code, RPA@r²SCAN dielectric matrix at one q-point with its ground state (12 atoms, 2 k-points, 1,694 empty bands, 150 eV screening cutoff): 53 s on 16 vCPUs (AMD EPYC).", "Our DFT code, DD-RSH-CAM single point (12 atoms, 36 k-points): 57 s on 16 vCPUs (AMD EPYC).", "Its runs, timed or not, include those on the perfect crystal, and any on an element, but not those behind its hull of competing phases."]}}